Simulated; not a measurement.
{"formula": "BiSb3Te6", "space_group": "P2_1/m", "property": "orbital make-up of the electronic states", "method": {"name": "r²SCAN+rVV10, with Löwdin's projections of the states", "program": "our DFT code", "known_error": "In our tests on 61 crystals, our DFT code and VASP agreed within 0.05 eV on a centre and 1 point on a share nine times in ten, but another choice of orbitals often changes a share by 10 to 60% of itself, and typically moves a centre by 0.1 eV, or by 0.3 for an early metal's d and 0.7 for a metal's p."}, "notes": ["Our DFT code projects the states on free atoms' orbitals, made orthogonal by Löwdin's method, and our own script averages over energy, so counts and shares are approximate.", "A shell's centre is the mean energy of the middle 80% of its filled states, over all its element's atoms, and its marks are the means around their 10% and 90% points. Its count includes its share of the bonds, so a formally empty shell has one too.", "Energies are from the valence-band top, and states are counted down to −17 eV. A shell may have gaps between its marks, so its centre is a mean and needn't be a level. Weight in a distant band can pull a mark far out, and the centre too.", "The shares of the highest filled and the lowest empty state are means over any states that are degenerate with them. Those within 0.3 eV can differ, since a flatter band nearby can outweigh that state.", "The rest of the states lies in shells that aren't named, such as most elements' outer s, or in no orbital, as between the atoms.", "These states are calculated without spin–orbit coupling, which would split Bi 6p, Sb 5p and Te 5p, and could mix or swap the make-up of the band edges.", "The remaining notes are on the crystal's structure and ground state.", "Without spin–orbit coupling, the gap in r²SCAN+rVV10 of a compound of Pb, Bi or Po can be far wider than the real one, as it is in PbTe and Bi₂Te₃.", "With spin–orbit coupling a gap in r²SCAN+rVV10 is usually too narrow, so it needn't be nearer the real one than the gap without."], "values": {"filled_shells": {"Bi 6s": {"electrons_per_atom": 2.0, "centre_eV": -11.26, "lower_mark_eV": -13.3, "upper_mark_eV": -5.8}, "Bi 6p": {"electrons_per_atom": 2.6, "centre_eV": null, "lower_mark_eV": null, "upper_mark_eV": -1.8}, "Sb 5s": {"electrons_per_atom": 1.9, "centre_eV": -9.01, "lower_mark_eV": -12.5, "upper_mark_eV": -2.3}, "Sb 5p": {"electrons_per_atom": 2.7, "centre_eV": null, "lower_mark_eV": null, "upper_mark_eV": -1.9}, "Te 5s": {"electrons_per_atom": 1.9, "centre_eV": -11.14, "lower_mark_eV": -12.8, "upper_mark_eV": -7.1}, "Te 5p": {"electrons_per_atom": 4.3, "centre_eV": -2.64, "lower_mark_eV": -5.7, "upper_mark_eV": -0.9}}, "shares_within_0.3_eV_of_the_valence_band_top_percent": {"Te 5p": 76, "Sb 5s": 14, "Sb 5p": 4, "Bi 6p": 2, "Te 5s": 1, "the rest": 2}, "shares_within_0.3_eV_of_the_conduction_band_bottom_percent": {"Sb 5p": 40, "Te 5p": 25, "Bi 6p": 21, "Te 5s": 8, "Sb 5s": 2, "the rest": 4}, "shares_of_the_highest_filled_state_percent": {"Te 5p": 80, "Sb 5s": 15, "Sb 5p": 2, "the rest": 2}, "shares_of_the_lowest_empty_state_percent": {"Sb 5p": 45, "Te 5p": 20, "Bi 6p": 19, "Te 5s": 10, "Sb 5s": 2, "the rest": 4}}, "structure": {"cell": {"a": 12.607, "b": 4.279, "c": 13.454, "beta": 106.85}, "sites": [["Bi", "2e", 0.1698, 0.25, 0.4765], ["Sb", "2e", 0.3565, 0.25, 0.9419], ["Sb", "2e", 0.5819, 0.25, 0.6393], ["Sb", "2e", 0.9349, 0.25, 0.1613], ["Te", "2e", 0.1313, 0.25, 0.9904], ["Te", "2e", 0.2493, 0.25, 0.2864], ["Te", "2e", 0.5726, 0.25, 0.8914], ["Te", "2e", 0.6163, 0.25, 0.4386], ["Te", "2e", 0.7408, 0.25, 0.226], ["Te", "2e", 0.9927, 0.25, 0.6297]], "relaxed_in": "r²SCAN+rVV10", "starting_structure": "a calculated one from the Alexandria database"}, "ground_state": {"method": "r²SCAN+rVV10", "program": "our DFT code", "energy_above_hull_meV_per_atom": 38, "magnetic_order": "none"}, "notes_on_the_results": {"notes": ["Part of Bi 6p lies far down, among the s bands, which pull its lower mark down to −9.1 eV, and can pull its centre too, which comes out at −3.75 eV, so neither is given as a value.", "Part of Sb 5p lies far down, among the s bands, which pull its lower mark down to −9.3 eV, and can pull its centre too, which comes out at −3.92 eV, so neither is given as a value.", "The remaining notes are on the crystal's structure and ground state.", "The crystal lies 38 meV per atom above another structure of this formula, one from the Materials Project in space group Cm."]}, "run_times": {"this_property": ["Our DFT code, r²SCAN+rVV10 single point with density of states (20 atoms, 63 k-points, 325-point k-mesh for the density of states): 83 s on 16 vCPUs (AMD EPYC)."]}}